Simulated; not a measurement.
{"formula": "ZnNiGe2O6", "space_group": "C2/c", "property": "magnetic ground state among collinear orders", "method": {"name": "r²SCAN+U (U = 2.4 eV on Ni)", "program": "dft", "known_error": "On oxides and halides with a U in our tests, it told rightly whether a magnet has a net moment or is an antiferromagnet in 158 of 184, missed measured ordered moments by 0.3 μB on average, and gave an order to 10 of 11 that really have none. Its competing phases and elements may have used any of our builds. Put on one zero, their energies agreed within 0.13 meV per atom in nine of ten, but about one magnetic run in fifty ended in another state."}, "notes": ["The moments are spins alone, and a site's is that within a sphere whose radius is about 0.4 of its atom's shortest bond.", "A label such as O1 counts that element's sites, in the structure's order.", "In our tests on oxides of divalent Mn or Ni, the gap in r²SCAN with a U was mostly too narrow, by up to 1.8 eV."], "caution": "Some of these results are doubtful; see the notes after them.", "values": {"magnetic_order": "antiferromagnetic", "kind_of_order_is_decided_in_this_method": true, "net_moment_μB_per_formula_unit": 0.0, "site_moments_μB": {"Ni": [1.71, -1.71], "O1": [0.06, -0.06]}, "list_of_orders": [{"order": "the ground state's order (spins opposed in none of the Ni–Ni pairs at 3.06 Å, all at 5.74 Å and all at 6.59 Å)", "energy_meV_per_magnetic_atom": -2.1}, {"order": "spins opposed in none of the Ni–Ni pairs at 3.06 Å, half at 5.74 Å and half at 6.59 Å", "energy_meV_per_magnetic_atom": -1.1}, {"order": "spins opposed in half of the Ni–Ni pairs at 3.06 Å, all at 5.74 Å and 1/3 at 6.59 Å", "energy_meV_per_magnetic_atom": -0.9}, {"order": "parallel spins", "energy_meV_per_magnetic_atom": 0}, {"order": "spins opposed in all of the Ni–Ni pairs at 3.06 Å, all at 5.74 Å and 1/3 at 6.59 Å", "energy_meV_per_magnetic_atom": 0.5}]}, "structure": {"cell": {"a": 9.676, "b": 8.964, "c": 5.169, "beta": 102.2}, "sites": [["Zn", "4e", 0, 0.2343, 0.25], ["Ni", "4e", 0, 0.5912, 0.25], ["Ge", "8f", 0.1994, 0.0938, 0.7846], ["O", "8f", 0.1159, 0.4119, 0.1317], ["O", "8f", 0.1172, 0.2458, 0.6161], ["O", "8f", 0.1396, 0.0678, 0.0873]], "relaxed_in": "r²SCAN+U (U = 2.4 eV on Ni)", "starting_structure": "a calculated one from the Materials Project"}, "ground_state": {"method": "r²SCAN+U", "program": "dft", "energy_above_hull_meV_per_atom": 46}, "notes_on_the_results": {"notes": ["By their coarse meshes of k-points, the list's energies can be several meV off.", "Spins are parallel out to 5.17 Å, and opposed in all of the Ni–Ni pairs at 5.74 Å and in all at 6.59 Å. The spins form alternating (100) layers, 4.7 Å apart.", "This is the lowest state found from 11 collinear starts. The list's distances and energies, per Ni, are from rougher runs with fewer k-points, on the structure relaxed from parallel spins. With the full k-points, and relaxed only where that promised a gain, this state lies 2.1 meV per Ni below parallel spins. Relaxing this order promised next to no gain, so its structure is the one to which the parallel start relaxed. The list leaves out further states, from +0.3 up."]}}